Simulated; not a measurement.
{"step": "AlBrI* → AlBr* + I*", "face": "Al₃Sc(111)", "about": "Part of a network of reactions for the thermal atomic layer deposition of Al3Sc on itself. The slab was cut from the crystal at rev-vdW-DF2's lattice (a = 4.094 Å), and is 7.3 Å thick, with its lowest 50% of atoms held and Al and Sc outermost. In rev-vdW-DF2 it had the lowest surface energy of 9 endings of 5 low-index faces that aren't polar, each in its smallest cell, at chemical potentials midway between those of the film's equilibria with its two neighbouring solids. In rev-vdW-DF2's tests of this slab with Cl, CO and an adatom, a finer k-mesh than the energies' moved an energy of adsorption by up to 0.03 eV (2.3%), a wider cell (where the site was the same) by 0.04 eV (2.8%), and more held layers by 0.11 eV (7.6%), where the percentages are of those energies' mean size.", "method": "Plane-wave PAW DFT in our DFT code. rev-vdW-DF2 made the structures and vibrations, from starts that learned potentials proposed, and r²SCAN+rVV10, optB88-vdW and RPBE are single points on those structures. optB88-vdW is close kin to rev-vdW-DF2, so their agreement shows little, and RPBE has no dispersion, so it binds large fragments too weakly. A star marks what is adsorbed. Each fragment is alone in its cell on a clean face, where a film that grows is crowded and rough. Energies are electronic, with no zero-point energy unless they say so. The slab is Al48Sc16, with its lowest 32 atoms held, in a cell of 1.16 nm² by 25 Å, with a dipole correction. Its k-mesh is 2×2 shifted for structures and 3×3 shifted for energies, which are extrapolated from a Gaussian smearing of 0.2 eV. Each energy had a search for lower electronic states. rev-vdW-DF2's also tested for a magnet, and the other methods have spin only where it found one. Wavenumbers are with the slab held still, so by the reduced mass the stretch of a bond to one of its atoms is too low, by up to about half where that atom is much the lighter. Reactants and products are each at their lowest found, and apart, from runs that aren't among those timed here. Atoms count as bonded within 1.22 times the sum of their covalent radii plus 0.1 Å, and hollows of different stacking aren't told apart.", "search": "The learned potential PET-MAD began 18 scans and 40 guesses with the bonds half made, and refined the lowest, which it also tried at 24 other places. Another learned potential climbed from 32 copies of the lowest tops. DFT tried 4 of the lowest paths, and a lower one may exist. Moves between sites and conformers are taken to be faster than the step. One calculator jumped between all these structures, which is the likely cause of any warning on its trajectory's energy.", "known_errors": ["Against 15 barriers of small molecules on Ru, Rh, Ir and NiAl, derived from measurements (three are those of functionals that match molecular beams, one of them RPBE), the mean absolute error was 0.41 eV (46% of the mean size) in rev-vdW-DF2, 0.50 (55%) in r²SCAN+rVV10, 0.35 (39%) in optB88-vdW and 0.16 (18%) in RPBE. On average rev-vdW-DF2 put the 7 from the gas 0.56 eV (77%) too low, the 5 splittings on the surface 0.29 eV (31%) too low and the 3 recombinations 0.28 eV (22%) too high. In rev-vdW-DF2, 29 differences between them of over 0.2 eV (0.87 on average) were 58% off, and 86% had the right sign. So rev-vdW-DF2 missed our pass mark (0.2 eV and 25%, with differences under 50% off and 85% right in sign). RPBE met it. Trends between faces are barely tested. No measured case had a halogen, a precursor or a large ligand, or was on Mo or a silicide.", "In all 26 whole reactions that were checked against tabulated enthalpies (of metal halides, carbonyls and RuO₄), all four methods put the way from the gaseous precursor to the film too far uphill, by a mean 1.6 to 1.9 eV a molecule (47% to 57% of the mean size). Their spread doesn't show this error, and how it's shared among the steps is unknown.", "A random 162 steps were searched again on PET-MAD alone, about three times as hard and from another seed. In rev-vdW-DF2 its top was over 0.1 eV lower (about 14% of a typical barrier) in 24, and that much higher in 11. Only 10 of the lower ones were converged saddles that lead to the products, and those were at most 0.5 eV lower.", "As a test of the program alone, VASP made r²SCAN+rVV10 single points on the same structures for 1099 steps of smaller fragments without spin. Its barriers differed from our DFT code's by a mean 0.004 eV (0.6% of their mean size), and by at most 0.03."], "outcome": "The top is a saddle that was converged on DFT's forces, with a negative curvature along its mode. DFT relaxations from its two sides gave the structures before and after it. Those could stop at 0.05 eV/Å, so either may be a shelf and no true minimum.", "top_above_the_reactants_eV": {"rev-vdW-DF2": 0.05, "r²SCAN+rVV10": 0.05, "optB88-vdW": 0.07, "RPBE": 0.06, "range": "0.02 eV, of values near zero (0.02 eV without RPBE)"}, "reaction_energy_eV": {"rev-vdW-DF2": -0.22, "r²SCAN+rVV10": -0.31, "optB88-vdW": -0.19, "RPBE": -0.25, "range": "0.12 eV, 49% of their mean size (0.12 eV without RPBE)", "signs": "agree"}, "rates": {"about": "By transition-state theory, at kT/h over the highest in free energy of the top and the two sides, with no tunnelling, diffusion or count of equivalent paths. Where two fragments meet, a constant is per site, and is to be multiplied by both coverages. The adsorbate's atoms vibrate harmonically on a rigid slab, with imaginary modes and those under 50 cm⁻¹ raised to that, which understates the entropy of what is loosely bound.", "°C": [200, 300, 400], "forward": {"rev-vdW-DF2_zero_point_change_to_the_top_eV": -0.01, "rev-vdW-DF2_prefactor_over_the_top_at_300_°C_per_s": "3.2e+12", "log10_rate_constant_per_s": {"rev-vdW-DF2": [12.1, 12.2, 12.2], "r²SCAN+rVV10": [12.0, 12.1, 12.2], "optB88-vdW": [11.9, 12.0, 12.1], "RPBE": [11.9, 12.0, 12.1], "range": [0.2, 0.2, 0.1], "range_without_RPBE": [0.2, 0.2, 0.1]}}, "backward": {"rev-vdW-DF2_zero_point_change_to_the_top_eV": -0.01, "rev-vdW-DF2_prefactor_over_the_top_at_300_°C_per_s": "3.5e+12", "log10_rate_constant_per_s": {"rev-vdW-DF2": [9.8, 10.3, 10.6], "r²SCAN+rVV10": [8.8, 9.5, 9.9], "optB88-vdW": [9.9, 10.4, 10.7], "RPBE": [9.2, 9.8, 10.2], "range": [1.1, 0.9, 0.8], "range_without_RPBE": [1.1, 0.9, 0.8]}}}, "in_rev-vdW-DF2": {"apart": {"AlBrI*": "Al to 2 Al and 1 Sc; I to 1 Sc", "AlBr*": "Al to 3 Al", "I*": "I to 2 Al and 1 Sc"}, "along_the_path": {"before": {"eV_against_the_top_on_the_structures_mesh": -0.07, "parting_Al1–I3_Å": 2.67, "bonded": "Al to 2 Al and 1 Sc; I to 1 Sc"}, "top": {"eV_against_the_top_on_the_structures_mesh": 0.0, "parting_Al1–I3_Å": 3.02, "bonded": "Al to 3 Al and 1 Sc; I to 1 Sc"}, "after": {"eV_against_the_top_on_the_structures_mesh": -0.27, "parting_Al1–I3_Å": 4.43, "bonded": "Al to 3 Al; I to 2 Al and 1 Sc"}}, "at_the_top": {"bonds_to_the_slab_Å": {"Al1–Al(s)": [2.58, 2.63, 3.14], "Al1–Sc(s)": [3.14], "I3–Sc(s)": [2.89]}, "own_bonds_Å": {"Al1–Br2": 2.28, "Al1–I3": 3.02}, "bader_charge_e": -0.73, "bader_charges_e": {"Al1": 0.63, "Br2": -0.77, "I3": -0.6}, "work_function_eV": {"clean": 4.43, "with_it": 4.89}, "d_band_centre_of_the_bonded_atoms_when_clean_eV": 1.95, "largest_move_of_a_slab_atom_Å": 0.27, "wavenumbers_cm-1": "58i 22 24 30 50 102 129 163 430", "structure_Å": "Al1 0.00 0.00 1.90; Br2 0.86 0.32 3.99; I3 -2.87 -0.56 2.64; Sc(s) -2.09 -1.34 -0.03; Al(s) 0.82 -1.49 -0.10; Al(s) -0.72 1.26 -0.24; Al(s) 2.22 1.12 -0.01"}}, "run_times": ["a search for a fragment's poses with the learned potential PET-MAD (67 atoms): 230 s on 16 vCPUs (AMD EPYC).", "a search for a step's saddles with the learned potential PET-MAD (67 atoms): 376 s on 16 vCPUs (AMD EPYC).", "rev-vdW-DF2 search for a saddle and its ends in our DFT code, with the learned potential PET-MAD choosing the steps, 2 runs (67 atoms): 153 to 540 s each on 16 vCPUs (AMD EPYC).", "rev-vdW-DF2 relaxation of a slab in our DFT code (64 atoms): 17 s on 16 vCPUs (AMD EPYC).", "rev-vdW-DF2 single point on a slab in our DFT code, with a search for lower electronic states, 3 runs (64 to 67 atoms): 14 to 118 s each on 16 vCPUs (AMD EPYC).", "r²SCAN+rVV10 single point on a slab in our DFT code, with a search for lower electronic states, 2 runs (64 to 67 atoms): 59 to 86 s each on 16 vCPUs (AMD EPYC).", "optB88-vdW single point on a slab in our DFT code, with a search for lower electronic states, 2 runs (64 to 67 atoms): 22 to 23 s each on 16 vCPUs (AMD EPYC).", "RPBE single point on a slab in our DFT code, with a search for lower electronic states, 2 runs (64 to 67 atoms): 12 to 19 s each on 16 vCPUs (AMD EPYC).", "searches for saddles and their ends with a learned potential, and not DFT (67 atoms): 21 s on one shared H100.", "rev-vdW-DF2 force constants of an adsorbate by finite differences in our DFT code (67 atoms): 114 s on 16 vCPUs (AMD EPYC)."]}